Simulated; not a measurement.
{"formula": "VPt3", "space_group": "I4/mmm", "property": "a calculation that gave no result", "of": "relaxed structure and ground state", "method": {"name": "rev-vdW-DF2", "program": "VASP 6.6.1", "in_general": "The crystal is relaxed with density functional theory in VASP, a plane-wave PAW code, using rev-vdW-DF2, a nonlocal van der Waals functional, with spin. DFT starts from a learned potential's guess (PET-MAD or PET-OMat) where that lies near the starting structure, and from the starting structure too where the guess goes far. A few collinear magnetic orders are tried wherever a moment survives, and the relaxation keeps the starting symmetry unless such an order lowers it. All this is at 0 K, for perfectly ordered crystals, without zero-point energy, spin–orbit coupling or a Hubbard U. VASP gives the energies, forces and stresses, and our own optimiser moves the atoms and the cell, with the stress corrected for the finite cutoff."}, "notes": ["Its times may leave out other runs that it had begun."], "structure": {"relaxed_in": null, "starting_structure": "a measured one from the Crystallography Open Database", "before_relaxation": {"space_group": "I4/mmm", "cell": {"a": 3.861, "c": 7.824}, "sites": [["V", "2a", 0, 0, 0], ["Pt", "2b", 0, 0, 0.5], ["Pt", "4d", 0, 0.5, 0.25]]}}, "notes_on_the_results": {"notes": ["The electrons settled in another state when the bands were calculated."]}, "run_times": {"this_calculation": ["The learned potential PET-OMat, first guess at the structure, which DFT may not use (4 atoms): 9 s on 4 vCPUs (Intel Xeon).", "VASP, rev-vdW-DF2 single point, 13 runs: from 21 s (4 atoms, 400 k-points, light settings) to 17 min (8 atoms, 1,000 k-points, spin-polarised) on 16 vCPUs, summing to 56 min.", "The learned potential PET-OMat, finite-difference Hessian to precondition DFT's relaxation, 3 runs (4 atoms): 9 to 10 s each on 4 vCPUs (Intel Xeon), summing to 28 s.", "VASP, rev-vdW-DF2 relaxation, 3 runs (4 atoms, spin-polarised, 3 steps): from 3.0 min (400 k-points) to 9.6 min (2,025 k-points) on 16 vCPUs, summing to 21 min.", "VASP, rev-vdW-DF2 single point with band energies, 3 runs (8 atoms, 1,000 k-points, bands at 185 k-points, spin-polarised): 9.8 to 18 min each on 16 vCPUs, summing to 41 min.", "Together these used 32 vCPU-hours."]}}